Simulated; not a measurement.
{"property": "capture of carriers at a defect's level", "host": "α-Al₂O₃", "formula": "Al2O3", "space_group": "R-3c", "defect": "C on a site of O next to La on a site of Al", "symbol": "C_O–La_Al", "level": "(-1/-2)", "method": "Every value is calculated by DFT, and not measured, in our plane-wave PAW DFT code. Each is under its method's name: the screened hybrid HSE06; DD-r²SCAN, which is r²SCAN with a share of 1/ε∞ = 0.322 of unscreened exact exchange; the middle-range hybrid HISS; or plain r²SCAN, whose gap is too narrow. The cell has 190 sites, on r²SCAN's lattice, with one mean-value k-point and smooth cutoffs centred on 510 eV (HSE06 and HISS) and 540 eV (DD-r²SCAN and r²SCAN). Each charge's start came from a search of many sites, shapes and spins in r²SCAN and HSE06, on an earlier build. HSE06 relaxed those starts. To find two states that a downhill path joins, one charge's structure is then given the other charge and relaxed. Each method relaxed both states at those spins, and followed each along the line through the minima, with closed shells kept unpolarised. Lower electronic states were searched for at both minima's structures, and not at the other points. The points take a looser SCF tolerance than the default, which moved a test's energy by under 0.2 meV. Where the carrier leaves its orbital on the defect, the difference of the two curves is extended as a straight line. Levels have Kumagai and Oba's correction (Phys. Rev. B 89, 195205), and count from that method's own band edges. The ions beyond the cell are added, as a second vibration that a point charge displaces, to the relaxation energies, Huang–Rhys factors, light, barriers and cross-sections. Cross-sections follow Alkauskas, Yan and Van de Walle (Phys. Rev. B 90, 075202), on each method's anharmonic curves. All take HSE06's electron–phonon coupling with the bands within 26 meV of the edge, uncorrected for the cell's charge, and a point charge's Sommerfeld factor at HSE06's harmonic mean mass. That analysis is by our own code. There is no spin–orbit coupling, dispersion term, vibrational entropy or narrowing of the gap by vibrations.", "lab_check": {"result": "This kind missed most of the marks that were set before it was compared with measurements. Only its levels passed. The figures are HSE06's, mostly for Si, Ge and GaN, and no gate oxide or silicon nitride was checked.", "levels": "Passed in HSE06 and DD-r²SCAN, and missed in the other two. 55 of 57 were found, and missed by 0.13 eV on average (10% of the gap), and by up to 0.67. DD-r²SCAN's missed by 0.13, HISS's by 0.18 and r²SCAN's by 0.28. Differences within a host missed by 0.14 eV, which is 90% of their mean size, though those over 0.2 eV had the right sign in 93% of pairs. The only three in oxides (Ga₂O₃ and ZnO) were all about 0.4 eV too shallow (34 to 71% of their depth). HSE06's gaps of GaN and AlN are 8% too narrow, and the other hybrids' 5 to 16% too wide. Oxides' gaps may be further off.", "relaxation_energies": "Missed. 20 were too large by 0.17 eV on average (53% of the measured mean), as an offset and not a factor, and the other hybrids' were larger still. In GaN about 0.07 eV of that comes from how the measured ones are defined. Changes within a host were good to 28%, and those over 0.1 eV had the right sign in 96% of pairs. Ten phonon energies were 37% too low, largely as they leave out the ions beyond the cell.", "light": "Missed. All 16 energies were too low, by 0.45 eV on average (17%; DD-r²SCAN's missed by 12% and HISS's by 11%) and by up to 1.3 in ZnO, though changes over 0.2 eV within a host all had the right sign. Ten widths in GaN were within 11% on average, but their order was unreliable.", "cross_sections": "Missed badly. 30 of 44 got a value. The 16 that release under three times their relaxation energy were off by a median factor of 10, and by up to 10⁵. The other 14 were off by a median factor of about 6,000, and by up to 10¹⁰ or more, nearly all too low, as were all 7 at attractive centres.", "barriers": "Missed. The cross-sections' own had a value for only 11, which missed by 0.02 eV on average, or as much as their size. Of the 16 classical barriers on the curves, 8 were under 0.1 eV, and the rest were 0.12 to 2.3 eV. So a high barrier or a small cross-section here doesn't show that the real capture is slow."}, "known_error": "A random sample, of 69 levels of 25 defects, was repeated in HSE06 in a cell about twice as large, at one k-point. In gaps over 2 eV the levels moved by 0.3% of the gap on average, the relaxation energies by 1.5% of their mean and the barriers by 5% of theirs. In narrower gaps those were 1.3%, 7% and 27%, the last mostly in a few cases. Cross-sections typically moved under twofold, but at worst by over 10⁵ (in Ge). By the later, fuller set of those repeats, about one in nine distances between the minima, and one in seven Huang–Rhys factors, moved by 10% or more. Searching 26 crossings in all coordinates changed their barriers by about 20% of their mean, and lowered 5 by over 0.1 eV. In a small cell, VASP's HSE06 repeated 172 sums of the two relaxation energies to 0.3% of their mean in the wider gaps, and to 0.5% in the narrower. In one more it ended in another electronic state, and was 55% higher. A barrier that rests on an extended curve is rough. Searching 61 defects again, with three times the random moves, found a lower state at 7 of their 183 stable charges (4%).", "definitions": "Q is the mass-weighted distance along the straight line from the higher charge's minimum (x = 0) to the lower's (x = 1). A charge's relaxation energy is its energy at the other's structure above its own minimum. Its phonon energy is from the cell's curvature along Q about that minimum, and its Huang–Rhys factor counts the phonons in its relaxation. A barrier on the curves is the least classical energy at which the two states meet, with the carrier at its band's edge. Tunnelling or a crossing off the line can make a real activation energy far lower, and a repulsive centre's field adds to it. Marcus's is (released − λ)²/4λ, for the mean relaxation energy λ, where the two are within twofold. A capture is inverted if it releases more than the final charge's relaxation energy. Light's energies are vertical ones, between the level and that band's edge. They're given where they lie in the gap and both charges keep the carrier on the defect, and don't show that it glows. A width is at half height, for a Gaussian. It takes one vibration along the line for all those in the cell, and so is narrower than they would give wherever soft and stiff ones both take part. A cross-section is for direct capture by many phonons alone, into one final structure, and is the coefficient over √(3kT/m), with the density-of-states mass. It leaves out capture through excited or hydrogen-like states, other vibrations, Auger capture and light, so a real one can be far larger. The carrier is taken to be in its band, though many oxides trap holes by themselves. A host's atom between the sites, with an empty site beside it, has sometimes just swung aside by about 1 Å, with its bonds whole. A small v is a vacancy.", "notes_with_values_in_HSE06_unless_they_name_another_method": ["Some of these results are doubtful; see the notes after them."], "band_gap_eV": {"HSE06": 8.11, "DD-r²SCAN": 10.15, "HISS": 9.45, "r²SCAN": 7.15}, "level_above_valence_band_eV": {"HSE06": 6.05, "DD-r²SCAN": 7.31, "HISS": 6.84, "r²SCAN": 5.34}, "distance_between_the_minima_u½Å": {"HSE06": 1.27, "DD-r²SCAN": 1.26, "HISS": 1.25, "r²SCAN": 1.27}, "longest_move_of_an_atom_Å": {"HSE06": 0.11, "DD-r²SCAN": 0.12, "HISS": 0.12, "r²SCAN": 0.11}, "part_of_each_relaxation_energy_from_ions_beyond_the_cell_eV": 0.39, "states": [{"charge": -1, "net_spin_μB": 1, "structure_in_HSE06": "One C lies on a 4-fold site of O, with 3 Al at 1.89 to 1.96 Å and 1 La at 2.32 Å. One La lies 0.38 Å from a 6-fold site of Al, with 7 O at 2.15 to 3.03 Å and 1 C at 2.32 Å. Those two atoms are 2.32 Å apart.", "relaxation_energy_eV": {"HSE06": 1.09, "DD-r²SCAN": 1.14, "HISS": 1.15, "r²SCAN": 1.07}, "phonon_energy_meV": {"HSE06": 60, "DD-r²SCAN": 63, "HISS": 64, "r²SCAN": 60}, "Huang_Rhys_factor": {"HSE06": 15.0, "DD-r²SCAN": 16.0, "HISS": 15.0, "r²SCAN": 15.0}}, {"charge": -2, "net_spin_μB": 0, "structure_in_HSE06": "One C lies on a 4-fold site of O, with 3 Al at 1.83 to 1.89 Å and 1 La at 2.28 Å. One La lies 0.43 Å from a 6-fold site of Al, with 7 O at 2.16 to 3.02 Å and 1 C at 2.28 Å. Those two atoms are 2.28 Å apart.", "relaxation_energy_eV": {"HSE06": 1.08, "DD-r²SCAN": 1.12, "HISS": 1.13, "r²SCAN": 1.05}, "phonon_energy_meV": {"HSE06": 59, "DD-r²SCAN": 62, "HISS": 63, "r²SCAN": 59}, "Huang_Rhys_factor": {"HSE06": 15.0, "DD-r²SCAN": 15.0, "HISS": 15.0, "r²SCAN": 15.0}}], "electron_capture": {"reaction": "C_O–La_Al(-1) + e⁻ → C_O–La_Al(-2)", "centre": "repulsive", "energy_released_eV": {"HSE06": 2.06, "DD-r²SCAN": 2.84, "HISS": 2.61, "r²SCAN": 1.81}, "Marcus's_barrier_eV": {"HSE06": 0.22, "DD-r²SCAN": 0.64, "HISS": 0.47, "r²SCAN": 0.13}, "emitted_light_eV": {"HSE06": 0.98, "DD-r²SCAN": 1.71, "HISS": 1.48, "r²SCAN": 0.76}, "its_width_at_0_K_eV": {"HSE06": 0.68, "DD-r²SCAN": 0.7, "HISS": 0.7}, "absorbed_light_that_frees_the_carrier_eV": {"HSE06": 3.15, "DD-r²SCAN": 3.98, "HISS": 3.76, "r²SCAN": 2.88}, "direct_multiphonon_cross_section_at_300_K_cm²": {"HSE06": 2.9e-20, "DD-r²SCAN": 4.3e-23, "HISS": 5.2e-22, "r²SCAN": 1.3e-19}, "its_range_among_the_hybrids_in_decades": 2.8, "in_HSE06": {"coupling_eV_per_u½Å": 0.0087, "coupling_taken_at": "C_O–La_Al(-2)", "Sommerfeld_factor_at_300_K": 0.011, "coefficient_at_300_K_cm³_per_s": 5.4e-13, "cross_section_cm²": {"150 K": 5.6e-21, "450 K": 8.2e-20}, "its_activation_energy_near_300_K_eV": 0.06}}, "hole_capture": {"reaction": "C_O–La_Al(-2) + h⁺ → C_O–La_Al(-1)", "centre": "attractive", "energy_released_eV": {"HSE06": 6.05, "DD-r²SCAN": 7.31, "HISS": 6.84, "r²SCAN": 5.34}, "barrier_on_the_curves_eV": {"HSE06": "over 2.5", "DD-r²SCAN": "over 2.5", "HISS": "over 2.5", "r²SCAN": "over 2.5"}, "Marcus's_barrier_eV": {"HSE06": "over 2.5", "DD-r²SCAN": "over 2.5", "HISS": "over 2.5", "r²SCAN": "over 2.5"}, "emitted_light_eV": {"HSE06": 4.96, "DD-r²SCAN": 6.17, "HISS": 5.69, "r²SCAN": 4.27}, "its_width_at_0_K_eV": {"HSE06": 0.69, "DD-r²SCAN": 0.71, "HISS": 0.71, "r²SCAN": 0.68}, "absorbed_light_that_frees_the_carrier_eV": {"HSE06": 7.13, "DD-r²SCAN": 8.44, "HISS": 7.97, "r²SCAN": 6.39}, "doubts_on_the_cross_section": "In HSE06 the capture releases over three times its relaxation energy, where one vibration gives far too little, and other routes usually take over. An attractive centre often captures much faster through its hydrogen-like states.", "direct_multiphonon_cross_section_at_300_K_cm²": {"HSE06": "under 1e-24", "DD-r²SCAN": "under 1e-24", "HISS": "under 1e-24", "r²SCAN": "under 1e-24"}, "in_HSE06": {"coupling_eV_per_u½Å": 0.011, "coupling_taken_at": "C_O–La_Al(-1)", "Sommerfeld_factor_at_300_K": 31.0}}, "agreement_between_methods": {"the_level_lies": {"in the gap's upper half": "HSE06, DD-r²SCAN, HISS and r²SCAN"}, "the_lower_barrier_on_the_curves_is": {"the electron's": "HSE06, DD-r²SCAN, HISS and r²SCAN"}, "the_electron's_capture_is": {"inverted": "HSE06, DD-r²SCAN, HISS and r²SCAN"}, "the_hole's_capture_is": {"inverted": "HSE06, DD-r²SCAN, HISS and r²SCAN"}, "range_of_λ_among_the_hybrids_as_percent_of_its_mean": 5}, "atoms_in_HSE06": {"orbital_that_takes_the_carrier": "By Löwdin's projections at x = 0.5 and one k-point, which can make like atoms differ, it has 61% on C1 (mostly p) and 18% on La1 (mostly d), and 0% on the half of the atoms that is furthest from the defect.", "bonds_and_near_distances_that_change_most_Å_from_-1_to_-2": ["Al2–O6 1.959 → 2.064", "Al1–O5 1.960 → 2.046", "Al2–O4 2.074 → 2.157", "Al2–C1 1.908 → 1.838", "Al3–C1 1.958 → 1.890", "Al1–C1 1.895 → 1.831"], "columns": "atom | place at x = 0, in Å from the defect's middle | move to x = 1, in Å | moments at x = 0 and 1, in μB | Bader charges likewise", "nearest_atoms": ["C1 | -0.34 -0.65 0.90 | 0.00 0.06 -0.05 | 0.57 0.00 | -2.16 -2.73", "La1 | 0.34 0.65 -0.90 | -0.01 -0.02 -0.05 | 0.15 0.00 | 2.01 1.93", "Al1 | -2.09 -0.64 1.63 | 0.07 0.00 -0.05 | 0.04 0.00 | 2.54 2.52", "Al2 | 0.39 -2.16 -0.02 | -0.02 0.06 0.10 | 0.04 0.00 | 2.54 2.52", "Al3 | 0.30 0.76 2.09 | -0.02 -0.04 -0.04 | 0.03 0.00 | 2.55 2.54", "O1 | 1.32 -1.18 -1.45 | 0.03 -0.02 0.01 | 0.00 0.00 | -1.65 -1.65", "O2 | -1.76 0.85 -1.40 | -0.03 0.02 -0.01 | 0.01 0.00 | -1.65 -1.66", "O3 | 1.47 2.46 -1.38 | 0.01 0.02 0.01 | 0.01 0.00 | -1.65 -1.66", "O4 | -1.13 -2.05 -1.43 | -0.02 -0.02 -0.03 | 0.01 0.00 | -1.72 -1.73", "O5 | -3.52 -0.64 2.97 | 0.00 0.00 0.00 | 0.00 0.00 | -1.73 -1.73", "O6 | 1.05 -3.45 -1.33 | -0.01 -0.01 0.01 | 0.00 0.00 | -1.72 -1.72"]}, "curves_in_HSE06": {"columns": "x | Q in u½Å | the cell's energy in eV above its own minimum, of C_O–La_Al(-1) | of C_O–La_Al(-2). Brackets mark a point that the curve leaves out, as one charge's electrons are changing their state there or before it, and a dash one that wasn't obtained.", "points": ["-1.89 | -2.41 | 2.604 | 5.669", "-1.39 | -1.77 | 1.403 | 3.910", "-0.92 | -1.17 | 0.602 | 2.508", "-0.45 | -0.57 | 0.142 | 1.426", "0.00 | 0.00 | 0.000 | 0.682", "0.25 | 0.32 | 0.044 | 0.384", "0.50 | 0.64 | 0.175 | 0.170", "0.75 | 0.95 | 0.394 | 0.043", "1.00 | 1.27 | 0.698 | 0.000", "1.45 | 1.85 | 1.465 | 0.139", "1.94 | 2.47 | 2.593 | 0.599", "2.44 | 3.10 | 4.067 | 1.400", "2.96 | 3.77 | 5.951 | 2.599"]}, "repeats": {"HSE06_in_80_sites_at_one_k_point": {"level_above_valence_band_eV": 6.13, "distance_u½Å": 1.21, "relaxation_energies_eV": [1.1, 1.09], "barriers_eV": {"electron": 0.19, "hole": "over 2.5"}, "sum_of_that_cell's_own_two_relaxation_energies_at_those_structures_eV": {"HSE06 in our DFT code": 1.145, "HSE06 in VASP 6.6.1, at 600 eV": 1.145}}}, "host_crystal": {"primitive_cell_Å": ["-4.7596 0.0000 0.0000", "2.3798 -4.1219 0.0000", "-2.3798 1.3740 4.3321"], "supercell_matrix": [[-2, -3, -1], [0, 2, -1], [3, 0, -1]], "nearest_image_Å": 12.7, "means_over_directions_in_r²SCAN": {"optical_permittivity": 3.1, "static_permittivity": 10.1, "mean_longitudinal_optical_phonon_meV": 108}, "masses_of_one_band_and_valley_in_HSE06": {"electron": {"density_of_states": 0.38, "harmonic_mean": 0.38}, "hole": {"density_of_states": 2.1, "harmonic_mean": 0.9}}}, "notes_on_the_results": {"notes_with_values_in_HSE06_unless_they_name_another_method": ["This C_O–La_Al(-2) lies 0.87 eV above the lowest that was found at that charge, which is no longer the defect as it's named. The level between the two charges' lowest states is at 5.18 eV from the valence band's edge."]}, "run_times": ["HSE06 relaxation and search for lower electronic states in our DFT code, 4 runs (190 atoms): 20 to 28 s each on one H100.", "HSE06 in our DFT code: both charges' relaxations, the points of both curves, and the searches for lower electronic states, 2 runs (80 to 190 atoms): 86 to 175 s each on one H100.", "HSE06 relaxation of the perfect supercell, and band edges in the primitive cell, in our DFT code, 2 runs (80 to 190 atoms): 9 to 22 s each on one H200.", "HSE06 electron–phonon couplings with the band edges in our DFT code (190 atoms): 117 s on one H100.", "DD-r²SCAN in our DFT code: both charges' relaxations, the points of both curves, and the searches for lower electronic states (190 atoms): 262 s on one H100.", "DD-r²SCAN relaxation of the perfect supercell, and band edges in the primitive cell, in our DFT code (190 atoms): 14 s on one H200.", "HISS in our DFT code: both charges' relaxations, the points of both curves, and the searches for lower electronic states (190 atoms): 218 s on one H100.", "HISS relaxation of the perfect supercell, and band edges in the primitive cell, in our DFT code (190 atoms): 28 s on one H200.", "r²SCAN in our DFT code: both charges' relaxations, the points of both curves, and the searches for lower electronic states (190 atoms): 580 s on 32 vCPUs (Intel Xeon 6975P-C).", "r²SCAN relaxation of the perfect supercell, and band edges in the primitive cell, in our DFT code (190 atoms): 12 s on 32 vCPUs (AMD EPYC)."]}